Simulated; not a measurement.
{"material": "amorphous SiO₂/largely crystalline HfO₂ with an oxide layer of 75% Li and 25% Ca", "family": "dipole layers between amorphous silica and largely crystalline hafnia", "design": {"dopant": "Li", "codopant": "Ca", "share": 25}, "added_cations_1e14_per_cm2": {"Ca": 1.81, "Li": 5.44}, "method": "Learned potentials made this structure. NEP89 quenched the two films, and PET-MAD relaxed them, and then, with every mass set to 25 u, melted the middle of the stack at 5000 K, held it at 3200 K for 4.5 ps, cooled it to 1400 K in 9 ps and then to 100 K, and relaxed it. r²SCAN at 500 eV (PAW, Γ point, dipole correction) then relaxed it for up to 12 steps, towards 0.12 eV/Å. Atoms tagged 0 stayed where the potentials put them, and those tagged 2 moved as one body. The undoped stacks' and crystalline oxides' values were calculated beforehand in the DFT code, with the same PAW files. A threshold shift is the vacuum step of a blank, which is the same stack with a layer of HfO₂, less this stack's.", "check_against_measurements": "This method missed its check: for six elements, differences between mean shifts were 0.32 V off, where 0.25 was allowed and predicting no change gives 0.44. That supports a large change's direction, and not its size. The other quantities are unchecked. No measured shift was compared for Ca. No measured shift was compared for Li.", "limits": "There is no silicon channel, gate metal or fixed charge, and the layer was put at the interface by hand. The potentials have no explicit long-range electrostatics. PET-MAD's energies favour large dipoles more than r²SCAN's do, so it probably exaggerates differences between layers. The slab's free faces can set its gap. The melt's height is fixed by an assumed volume for each oxide, which the added thickness mostly repeats.", "note": "This is one small glass. Its step scatters from glass to glass by 0.6 to 1.2 V, depending on the layer, so only the mean of many is a prediction. A state's shares are as the DFT code divides it among the atoms, and another division would give other shares.", "zero_of_the_shifts": "The blank only adds HfO₂ to HfO₂, which should shift nothing, yet its vacuum step lies 0.26 ± 0.05 V from that of the stack with no layer, for an unknown cause. So the zero of these shifts is unsure by about that much, and those from the blank were mostly more negative than the measured ones.", "threshold_shift_of_all_cells_V": {"mean": -0.872, "standard_error": 0.086, "cells": 127, "mean_from_the_stack_with_no_layer": -0.613}, "r2SCAN": {"vacuum_step_hafnia_less_silica_eV": 0.338, "slab_gap_eV": 3.54, "highest_filled_state_shares": {"O": 0.93, "Si": 0.0, "Hf": 0.04, "Ca": 0.01, "Li": 0.02}, "lowest_empty_state_shares": {"O": 0.64, "Si": 0.29, "Hf": 0.01, "Ca": 0.0, "Li": 0.06}, "threshold_shift_V": -1.568, "largest_force_left_eV_per_angstrom": 0.062, "dopants": {"Ca": {"effective_coordination_number": 5.05, "oxygen_bond_angstrom": 2.332, "share_of_its_oxygens_on_Si": 0.55, "share_of_its_oxygens_on_Hf": 0.64}, "Li": {"effective_coordination_number": 2.94, "oxygen_bond_angstrom": 1.932, "share_of_its_oxygens_on_Si": 0.38, "share_of_its_oxygens_on_Hf": 0.75}}, "Si_O_Si_bridges": 44, "oxygens_on_one_Si": 8, "O_O_bonds": 0}, "structure_from_the_learned_potentials": {"cell_angstrom": [10.5, 10.5, 28.0], "elements": "O Si O O Si Si O O O O O Si O Si O Si O O Si O O O O Si Si O Si O Si O Si O O O Si Si O O Si O O O Si O Si O Si Si Si O O O Si Si O O O Si O O O O O O O Si O O O O O O O O O Hf Hf O O O O O O O O Hf O O O O O O O Hf O O O O O O Hf Hf O O O O Hf O Hf Hf O O O Hf Hf O O O O Hf O O O Hf O Hf O O O Hf Hf Hf O Hf O Hf O Hf Hf Hf Hf O O Hf Ca Li O Li O Li O O Li Li O Li Ca", "tags": "1000001100100110001011011011110010101011100100010011000011100010000010102122111222221221122212122111122111111221111212211121222222222211112211111111111111111", "positions_angstrom": [[8.326, 9.417, 9.838], [5.124, 1.172, 6.451], [5.323, 3.706, 8.789], [8.865, 1.651, 6.154], [7.66, 2.62, 6.673], [10.136, 1.412, 7.124], [1.553, 0.384, 12.789], [3.815, 0.442, 10.58], [8.237, 4.099, 6.421], [4.528, 6.225, 8.795], [7.973, 9.897, 17.568], [8.641, 9.618, 8.281], [7.549, 8.554, 5.43], [4.014, 2.14, 13.794], [2.748, 2.712, 12.758], [0.167, 6.698, 8.815], [8.772, 8.165, 7.579], [3.753, 8.69, 9.256], [2.897, 10.018, 9.64], [9.89, 0.076, 8.003], [9.046, 2.534, 10.68], [4.761, 0.99, 12.905], [0.75, 8.021, 8.019], [6.876, 3.148, 14.45], [1.505, 9.374, 12.144], [2.434, 0.303, 8.315], [7.184, 8.752, 10.824], [7.871, 7.945, 11.967], [1.588, 5.333, 10.537], [3.053, 4.589, 10.079], [5.025, 7.752, 8.84], [9.002, 6.321, 5.611], [5.992, 1.836, 10.546], [10.246, 2.674, 8.153], [1.375, 1.898, 12.247], [6.013, 2.256, 8.986], [2.712, 8.488, 12.793], [3.163, 4.462, 7.392], [10.431, 2.76, 9.86], [2.108, 5.86, 12.006], [6.146, 9.869, 11.416], [3.552, 1.296, 6.071], [1.809, 5.321, 7.09], [0.195, 8.574, 12.614], [9.44, 5.14, 6.639], [1.423, 5.681, 8.643], [2.34, 0.419, 6.705], [8.948, 2.186, 12.305], [8.935, 7.883, 5.971], [7.305, 10.165, 7.557], [1.651, 9.492, 10.523], [0.029, 2.631, 12.891], [4.047, 4.688, 8.784], [1.264, 8.144, 6.47], [5.156, 1.198, 8.089], [0.493, 4.634, 6.369], [6.183, 7.804, 9.935], [5.206, 0.659, 11.382], [1.081, 1.82, 10.616], [9.471, 5.82, 8.117], [0.996, 1.225, 6.3], [10.416, 8.448, 5.566], [8.669, 0.688, 12.573], [2.024, 6.709, 6.223], [6.22, 2.295, 5.961], [6.49, 9.203, 6.508], [7.465, 2.416, 8.277], [5.609, 8.139, 7.364], [0.345, 6.689, 10.411], [2.268, 9.375, 6.183], [0.444, 4.201, 10.38], [5.518, 10.246, 5.774], [4.525, 4.973, 22.52], [2.49, 6.695, 17.403], [7.01, 10.221, 20.753], [8.484, 3.222, 22.14], [9.572, 6.444, 18.398], [5.647, 8.591, 18.873], [1.767, 5.231, 14.762], [1.76, 3.218, 20.754], [4.527, 8.47, 22.517], [7.007, 3.223, 20.757], [9.732, 3.23, 20.552], [4.528, 1.472, 22.517], [9.88, 6.329, 13.739], [5.895, 4.973, 21.047], [4.485, 10.224, 20.56], [5.896, 3.13, 17.034], [5.553, 6.643, 16.592], [1.76, 6.718, 20.756], [2.085, 1.466, 22.567], [9.78, 1.474, 22.506], [7.191, 1.742, 15.183], [0.646, 4.969, 21.039], [2.959, 3.619, 17.273], [7.339, 8.473, 22.568], [2.084, 4.966, 22.569], [0.499, 1.527, 18.939], [2.872, 8.771, 18.841], [5.713, 1.372, 18.891], [2.038, 1.486, 16.854], [0.649, 8.468, 21.037], [4.481, 6.724, 20.562], [5.527, 4.87, 18.895], [0.545, 4.938, 18.849], [8.46, 4.613, 18.218], [6.845, 1.193, 17.094], [0.501, 10.488, 16.899], [6.611, 8.361, 16.873], [0.65, 1.468, 21.036], [7.34, 1.471, 22.567], [5.545, 10.181, 16.724], [1.499, 8.216, 15.248], [9.676, 10.425, 18.385], [4.501, 3.102, 18.465], [2.085, 8.47, 22.568], [3.191, 1.72, 15.104], [7.009, 6.721, 20.758], [1.762, 10.219, 20.751], [1.686, 8.58, 17.252], [7.965, 3.224, 13.144], [7.805, 6.943, 17.756], [9.778, 4.974, 22.513], [9.888, 3.2, 18.399], [9.78, 8.47, 22.508], [8.486, 6.72, 22.141], [4.48, 3.227, 20.562], [9.732, 6.723, 20.552], [7.338, 4.971, 22.57], [3.23, 3.218, 22.146], [8.486, 10.22, 22.138], [5.897, 1.471, 21.046], [9.736, 10.222, 20.552], [3.232, 10.218, 22.143], [0.006, 8.405, 18.599], [6.658, 5.148, 17.213], [0.431, 3.135, 16.62], [1.654, 5.083, 16.793], [3.232, 6.718, 22.146], [5.898, 8.472, 21.045], [4.287, 10.077, 18.428], [8.568, 1.739, 18.049], [10.29, 6.088, 16.57], [1.202, 6.99, 13.77], [8.635, 9.304, 13.589], [2.868, 9.55, 14.745], [5.242, 3.234, 14.012], [9.491, 7.072, 11.941], [7.416, 4.437, 15.312], [8.945, 6.954, 15.345], [2.951, 10.08, 16.649], [3.211, 1.411, 18.441], [4.034, 7.074, 18.718], [2.651, 4.534, 13.278], [7.716, 8.311, 15.283], [3.533, 7.274, 11.709], [9.795, 4.296, 14.674]]}, "structure_after_r2SCAN": {"cell_angstrom": [10.5, 10.5, 28.0], "elements": "O Si O O Si Si O O O O O Si O Si O Si O O Si O O O O Si Si O Si O Si O Si O O O Si Si O O Si O O O Si O Si O Si Si Si O O O Si Si O O O Si O O O O O O O Si O O O O O O O O O Hf Hf O O O O O O O O Hf O O O O O O O Hf O O O O O O Hf Hf O O O O Hf O Hf Hf O O O Hf Hf O O O O Hf O O O Hf O Hf O O O Hf Hf Hf O Hf O Hf O Hf Hf Hf Hf O O Hf Ca Li O Li O Li O O Li Li O Li Ca", "tags": "1000001100100110001011011011110010101011100100010011000011100010000010102122111222221221122212122111122111111221111212211121222222222211112211111111111111111", "positions_angstrom": [[8.34, 9.408, 9.828], [5.124, 1.172, 6.451], [5.323, 3.706, 8.789], [8.865, 1.651, 6.154], [7.66, 2.62, 6.673], [10.136, 1.412, 7.124], [1.509, 0.283, 12.731], [3.779, 0.457, 10.547], [8.237, 4.099, 6.421], [4.528, 6.225, 8.795], [7.96, 9.677, 17.27], [8.641, 9.618, 8.281], [7.549, 8.554, 5.43], [3.975, 2.023, 13.727], [2.727, 2.602, 12.671], [0.167, 6.698, 8.815], [8.772, 8.165, 7.579], [3.753, 8.69, 9.256], [2.873, 10.0, 9.635], [9.89, 0.076, 8.003], [9.037, 2.464, 10.582], [4.739, 0.871, 12.866], [0.75, 8.021, 8.019], [6.85, 2.984, 14.29], [1.493, 9.268, 12.09], [2.434, 0.303, 8.315], [7.192, 8.74, 10.806], [7.876, 7.946, 11.955], [1.585, 5.287, 10.494], [3.04, 4.531, 10.042], [5.025, 7.752, 8.84], [9.002, 6.321, 5.611], [5.978, 1.822, 10.539], [10.246, 2.674, 8.153], [1.354, 1.791, 12.182], [6.013, 2.256, 8.986], [2.734, 8.424, 12.699], [3.163, 4.462, 7.392], [10.442, 2.722, 9.837], [2.156, 5.81, 11.933], [6.1, 9.832, 11.306], [3.552, 1.296, 6.071], [1.809, 5.321, 7.09], [0.192, 8.453, 12.546], [9.44, 5.14, 6.639], [1.423, 5.681, 8.643], [2.34, 0.419, 6.705], [8.907, 2.04, 12.173], [8.935, 7.883, 5.971], [7.305, 10.165, 7.557], [1.614, 9.45, 10.47], [-0.024, 2.478, 12.8], [4.047, 4.688, 8.784], [1.264, 8.144, 6.47], [5.156, 1.198, 8.089], [0.493, 4.634, 6.369], [6.225, 7.774, 9.888], [5.181, 0.624, 11.336], [1.09, 1.762, 10.548], [9.471, 5.82, 8.117], [0.996, 1.225, 6.3], [10.416, 8.448, 5.566], [8.647, 0.531, 12.374], [2.024, 6.709, 6.223], [6.22, 2.295, 5.961], [6.49, 9.203, 6.508], [7.465, 2.416, 8.277], [5.609, 8.139, 7.364], [0.33, 6.649, 10.402], [2.268, 9.375, 6.183], [0.443, 4.158, 10.376], [5.518, 10.246, 5.774], [4.536, 4.736, 22.259], [2.483, 6.474, 17.187], [7.02, 9.985, 20.492], [8.495, 2.985, 21.879], [9.53, 6.224, 18.153], [5.649, 8.364, 18.603], [1.756, 5.034, 14.579], [1.77, 2.982, 20.493], [4.538, 8.234, 22.256], [7.017, 2.986, 20.496], [9.742, 2.994, 20.291], [4.538, 1.235, 22.256], [9.859, 6.1, 13.527], [5.905, 4.736, 20.786], [4.495, 9.987, 20.299], [5.871, 2.907, 16.773], [5.528, 6.411, 16.298], [1.77, 6.482, 20.495], [2.096, 1.23, 22.306], [9.79, 1.237, 22.245], [7.194, 1.55, 14.954], [0.656, 4.732, 20.778], [2.895, 3.397, 17.13], [7.35, 8.236, 22.307], [2.095, 4.73, 22.308], [0.523, 1.307, 18.642], [2.878, 8.53, 18.626], [5.72, 1.138, 18.627], [1.953, 1.278, 16.75], [0.66, 8.231, 20.776], [4.491, 6.487, 20.301], [5.502, 4.645, 18.643], [0.521, 4.715, 18.592], [8.431, 4.398, 17.997], [6.829, 0.957, 16.861], [0.432, 10.247, 16.641], [6.572, 8.131, 16.614], [0.66, 1.231, 20.775], [7.35, 1.234, 22.306], [5.515, 9.961, 16.452], [1.513, 8.02, 15.08], [9.637, 10.191, 18.131], [4.494, 2.872, 18.22], [2.096, 8.233, 22.307], [3.15, 1.597, 15.012], [7.019, 6.485, 20.497], [1.772, 9.982, 20.49], [1.666, 8.358, 17.068], [7.892, 3.064, 12.96], [7.763, 6.725, 17.519], [9.788, 4.737, 22.252], [9.841, 2.979, 18.162], [9.79, 8.233, 22.247], [8.496, 6.483, 21.88], [4.49, 2.99, 20.301], [9.743, 6.486, 20.291], [7.348, 4.735, 22.309], [3.241, 2.981, 21.885], [8.496, 9.983, 21.877], [5.907, 1.234, 20.785], [9.746, 9.986, 20.291], [3.242, 9.981, 21.882], [-0.013, 8.176, 18.368], [6.633, 4.946, 16.995], [0.378, 2.923, 16.387], [1.627, 4.869, 16.615], [3.242, 6.481, 21.885], [5.908, 8.235, 20.784], [4.275, 9.855, 18.185], [8.541, 1.502, 17.836], [10.253, 5.871, 16.328], [1.16, 6.789, 13.639], [8.741, 9.264, 13.597], [2.905, 9.343, 14.609], [5.209, 3.122, 13.894], [9.422, 6.98, 11.88], [7.434, 4.263, 15.124], [8.801, 6.636, 15.057], [2.902, 9.895, 16.47], [3.215, 1.184, 18.264], [4.01, 6.858, 18.487], [2.755, 4.439, 13.159], [7.693, 8.067, 15.043], [3.612, 7.164, 11.777], [9.805, 4.081, 14.518]]}, "run_times": ["melt and quench of 2 cells with the learned potential PET-MAD, 64 runs (157 atoms): 1,968 to 5,883 s each on 4 vCPUs (AMD EPYC, Intel Xeon).", "r²SCAN relaxation, 127 runs (157 atoms): 94 to 970 s each on 16 vCPUs (AMD EPYC, Intel Xeon).", "HSE06 single point, 4 runs (157 atoms): 369 to 795 s each on 16 vCPUs (AMD EPYC, Intel Xeon)."]}